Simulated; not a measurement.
{"formula": "Bi3Te4", "space_group": "R-3m", "property": "Bader charges", "method": {"name": "r²SCAN+rVV10, with Bader's analysis of the density", "program": "our DFT code", "known_error": "In our tests on over 100 crystals, our DFT code's and VASP's mean charges of an element differed by 0.01 e in the median, and by about 0.3 e at most, in perchlorates, where our DFT code's match a calculation with all the electrons."}, "notes": ["Sites are numbered by element in the order of the structure's list, and are given only where an element's atoms differ by 0.05 e or more.", "A Bader charge is not an oxidation state: in a salt it's usually smaller, and in an alloy it also counts how the atoms share the space.", "Our own script averages the atoms' charges, and gives any maximum of the density on a bond between two like atoms of a non-metal or metalloid to those atoms.", "Electrons between the atoms, as in an electride, count as an atom's unless the density has a maximum there.", "The values leave out spin–orbit coupling."], "structure": {"cell": {"a": 4.591, "c": 39.666}, "sites": [["Bi", "3a", 0, 0, 0], ["Bi", "6c", 0, 0, 0.4276], ["Te", "6c", 0, 0, 0.1332], ["Te", "6c", 0, 0, 0.2895]], "relaxed_in": "r²SCAN+rVV10", "starting_structure": "a calculated one from the Alexandria database"}, "values": {"mean_charges_e": {"Bi": 0.66, "Te": -0.49}, "charges_of_unlike_sites_e": {"Te1": -0.4, "Te2": -0.58}, "mean_basin_volumes_Å3": {"Bi": 28.9, "Te": 38.6}}, "ground_state": {"method": "r²SCAN+rVV10", "program": "our DFT code", "energy_above_hull_meV_per_atom": 68, "magnetic_order": "none"}, "run_times": {"this_property": ["Our DFT code, r²SCAN+rVV10 single point with Bader charges (7 atoms, 432 k-points): 28 s on 4 vCPUs (AMD EPYC)."]}}